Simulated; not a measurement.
{"formula": "LiRhO2", "space_group": "Fd-3m", "property": "electric field gradients and quadrupole couplings", "method": {"name": "r²SCAN", "program": "dft", "known_error": "In our tests on 74 crystals, 83 quadrupole couplings of various elements lay typically 10% from the measured ones, and within 25% four times in five, though small ones can be far off."}, "notes": ["The gradients are for atoms at rest. Vzz is the tensor's principal value of largest size. A coupling is the size of eQVzz/h, for the isotope's tabulated quadrupole moment Q (Stone, IAEA, INDC(NDS)-0833, 2021).", "The remaining notes are on the crystal's structure and ground state.", "A real form can lie above another if it is made at high pressure or temperature. DFT can also misrank two forms, as r²SCAN puts rutile above anatase, and hcp Co above bcc.", "In our tests on compounds of Rh, Ir, Pd, Pt or Au with oxygen or a halogen, the gap in r²SCAN was typically 30 to 50% narrower than HSE06's, which may itself be too wide."], "structure": {"origin_choice": 2, "cell": {"a": 8.479}, "sites": [["Li", "16c", 0, 0, 0], ["Rh", "16d", 0.5, 0.5, 0.5], ["O", "32e", 0.2571, 0.2571, 0.2571]], "relaxed_in": "r²SCAN", "starting_structure": "a calculated one from the Materials Project"}, "values": {"sites": {"Li": {"Vzz_1e21_V_per_m2": -0.046, "asymmetry": 0.0, "Vzz_axis": "along ⟨111⟩", "isotope": "7Li", "quadrupole_coupling_size_MHz": 0.045, "highest_NQR_line_MHz": 0.022}, "Rh": {"Vzz_1e21_V_per_m2": -2.71, "asymmetry": 0.0}, "O": {"Vzz_1e21_V_per_m2": -2.58, "asymmetry": 0.0, "isotope": "17O", "quadrupole_coupling_size_MHz": 1.6, "highest_NQR_line_MHz": 0.479}}}, "ground_state": {"method": "r²SCAN", "program": "dft", "energy_above_hull_meV_per_atom": 8, "magnetic_order": "none"}, "notes_on_the_results": {"notes": ["Among the atoms of Li, Vzz lies along 4 different directions.", "The remaining notes are on the crystal's structure and ground state.", "The crystal lies 8 meV per atom above another structure of this formula, a measured one (COD 1008161) in space group R-3m."]}, "run_times": {"this_property": ["r²SCAN single point with electric field gradients (16 atoms, 7×7×7 k-mesh): 5 s on 4 vCPUs (AMD EPYC)."]}}